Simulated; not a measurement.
{"formula": "Ba2AuSb", "space_group": "Fm-3m", "property": "large polarons", "method": {"name": "r²SCAN+rVV10, by Fröhlich's model and Feynman's solution of it, from the band masses, the Born charges and the vibrations at Γ, with the response to a field in r²SCAN", "program": "dft", "known_error": "In our tests on six simple semiconductors and halides, the electrons' coupling lay within 20% of the value that follows from measurements in five (listed by Devreese, arXiv:cond-mat/0004497) and was half of it in CuCl (whose measured phonon we took from memory), and holes, edges of d or f bands and compounds of Pb, Bi or Po weren't tested."}, "notes": ["Spin–orbit coupling is left out. Where an edge is made of the levels of Au or Sb, other than s levels, it can change that carrier's mass severalfold, and the other values change with the mass.", "Masses are in electron masses, at the polar phonons' energy from each band edge, and α is the Fröhlich coupling. The model leaves out short-range forces, which can trap a carrier whatever its α.", "Here k is in the reciprocal vectors of the cell that is given.", "The remaining notes are on the crystal's structure and ground state.", "Without spin–orbit coupling, a narrow gap in r²SCAN+rVV10 of a compound of Sb, Te, Hg or Tl can be too wide as well as too narrow."], "caution": "Some of these results are doubtful; see the notes after them.", "structure": {"cell": {"a": 8.199}, "sites": [["Ba", "8c", 0.25, 0.25, 0.25], ["Au", "4a", 0, 0, 0], ["Sb", "4b", 0.5, 0.5, 0.5]], "relaxed_in": "r²SCAN+rVV10", "starting_structure": "a calculated one from the Open Quantum Materials Database"}, "values": {"electron_frohlich_coupling": 0.399, "electron_polaron_binding_meV": 6.0, "electron_polaron_mass_m_e": 0.2, "hole_frohlich_coupling": null, "hole_polaron_binding_meV": null, "hole_polaron_mass_m_e": null, "mean_longitudinal_polar_phonon_meV": 15}, "ground_state": {"method": "r²SCAN+rVV10", "program": "dft", "energy_above_hull_meV_per_atom": 13, "magnetic_order": "none"}, "notes_on_the_results": {"notes": ["ε∞ is 15.32 and ε₀ is 26.0, and 1/ε∞ − 1/ε₀, as a mean over directions, is 0.0267. The longitudinal polar modes that screen most lie at about 16 meV.", "Electrons, at a point near k = (0.43, 0.01, 0.01): the conductivity mass is 0.18, and α uses ⟨√m⟩² = 0.24. Summed over the polar modes, α is 0.40, and with a mean phonon of 15 meV the length √(ħ/2mω) is 32.7 Å. The polaron is bound by 6.0 meV, and its mass is 0.20. With the band's anisotropy, the coupling adds to the polaron's mass, to first order, as α = 0.53 would in a round band. By direction and band, the masses run from about 0.079 to 0.53 or more, so one mass stands for them only roughly.", "Holes, at L: the conductivity mass is 0.40, and α uses ⟨√m⟩² = 0.38. Summed over the polar modes, α is 0.50, and with a mean phonon of 15 meV the length √(ħ/2mω) is 25.9 Å. The polaron is bound by 7.6 meV, and its mass is 0.45. With the band's anisotropy, the coupling adds to the polaron's mass, to first order, as α = 0.74 would in a round band. By direction and band, the masses run from about 0.13 to 240 or more, so one mass stands for them only roughly. The conductivity mass and the polaron's mass are unsure, since they depend on how the band is interpolated and averaged between the calculated directions. The band is no ellipsoid, and by a rough estimate its warping could change the polaron's mass by over a fifth. None of these numbers for the holes counts as a value, since in some directions their band turns back short of the energy at which its mass is fitted, so that the fitted masses jump from one direction to the next.", "Each band within 0.12 eV of an edge is calculated out to 0.4 Å⁻¹ from it, and interpolated smoothly between the calculated directions. The conductivity mass is from the carriers' mean squared speed in those bands, by Boltzmann's weights. Their kT is set to two fifths of the phonons' energy, so that a parabolic band's current would be carried at that energy.", "For the coupling and the range of masses, a band is taken as a parabola in each direction, which understates α and the polaron's mass where it flattens further out. Where it doesn't reach the phonons' energy, the parabola is fitted where it comes nearest to that, and is rough. In the coupling, a split-off band counts by its Boltzmann factor at 300 K, or is left out if it's over 0.04 eV away and flat in some direction. A polaron's mass is the conductivity mass times the factor that Feynman's whole solution gives for the ellipsoid that best fits its band.", "With so narrow a calculated gap, ε∞ and a light band's mass can be far off, and the polarons' values with them."]}, "run_times": {"this_property": ["r²SCAN+rVV10 finite-difference Γ-point phonons with their ground state (4 atoms, 6×6×6 k-mesh): 13 s on 16 vCPUs (AMD EPYC).", "r²SCAN DFPT permittivity and Born charges with their ground state (4 atoms, 6×6×6 k-mesh, 12×12×12 k-mesh for the density and further k-points of its own for the field's response): 96 s on 4 vCPUs (AMD EPYC).", "r²SCAN+rVV10 single point with band energies, 3 runs (4 atoms, 4×4×4 k-mesh): from 5 s (bands at 1 k-point) to 12 s (bands at 190 k-points) on 4 vCPUs (AMD EPYC), summing to 25 s.", "Together these used 12 vCPU-minutes."]}}